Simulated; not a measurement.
{"title": "Zn dissolved in ε-TaN", "series": ["Guests in ε-TaN, between the sites", "Guests in ε-TaN, on the N site", "Guests in ε-TaN, on the Ta site", "Zn in conducting nitrides, between the sites", "Zn in conducting nitrides, on a metal's site", "Zn in conducting nitrides, on a non-metal's site"], "method": "Plane-wave PAW DFT in our DFT code, in a neutral periodic cell of the ideal crystal, of fixed size, at 0 K, with no zero-point energy or spin–orbit coupling. The learned potential PET-OMat-S 1.0 proposed starting structures, and gives none of the values. r²SCAN relaxed them with quicker settings: a 2×2×2 k-mesh, a smearing of 0.2 eV, coarser grids, larger cores for a host's late metals, and plane waves that fade out around 390 eV. r²SCAN's energies are single points at those structures, on a 5×4×4 mesh (interpolated from a coarser one) with that cutoff at 510 eV and a search for lower electronic and magnetic states, and are extrapolated from a smearing of 0.1 eV to none. PBEsol, RPBE and optB86b-vdW gave single points on the coarse mesh, with spin only where r²SCAN has moments and with those structures stretched to each one's own lattice, and take r²SCAN's correction for the mesh. Tantalum has 13 valence electrons.", "definitions": "A solution energy is that of putting one guest atom in the crystal, and is positive where that costs energy. The guest comes from hexagonal close-packed Zn. A removed host atom goes to a reservoir at either of two limits. Each is where the host meets that pure element (body-centred cubic Ta; N₂ gas) or, if that comes first, where the other element's vacancies cost nothing. Each method has its own limits, which are named as in r²SCAN. These are outer bounds, which ignore antisites, the host's other compounds and any that the guest would form. A relaxation volume is by how much the defect would swell the crystal at a fixed shape (which the bulk modulus also assumes), from the cell's pressure. The strain energy is roughly what that swelling would take off the solution energy, and hasn't been taken off. A route's highest saddle includes the making of any vacancy, and so is its activation energy in equilibrium, along its easiest direction. Routes and sites that aren't listed aren't compared, and may be lower.", "known_errors": "These solution energies haven't been checked against measurements. Interstitials' barriers in compounds haven't been checked against measurements. In compounds, activation energies were on average 51% off the measured ones, and 9 of 10 were too high. That misses our mark for the values. In tests, a final mesh 1.6 times as dense moved 9 solution energies by 0.03 eV on average (0.9% of their size, and 0.06 eV at most). Cells of twice the size moved 15 solution energies by 0.05 eV on average (1.4% of their size, and 0.19 eV at most). VASP in our DFT code's place moved 9 solution energies by 0.01 eV on average (0.3% of their size, and 0.03 eV at most).", "doubts": ["Some of these results are doubtful; see the notes after them."], "host": {"name": "ε-TaN", "structure": "the hexagonal ε phase", "space_group": "P-62m (189)", "r²SCAN lattice constants, Å": [5.201, 5.201, 2.909], "r²SCAN bulk modulus, GPa": 324, "supercell": "270 sites, at least 14.55 Å from their images", "formation energy, eV per atom": {"r²SCAN": -1.35, "PBEsol": -1.34, "RPBE": -0.98, "optB86b-vdW": -1.34}, "r²SCAN mean Bader charges, e": {"Ta": 1.72, "N": -1.72}, "r²SCAN chemical potentials, in eV from the pure elements'": {"Ta-rich": {"Ta": 0.0, "N": -2.7}, "N-rich": {"Ta": -2.7, "N": 0.0}}}, "sites": {"on the Ta site": {"solution energy, eV": {"against pure Ta": {"r²SCAN": 3.14, "PBEsol": 3.04, "RPBE": 2.91, "optB86b-vdW": 3.03}, "Ta-rich": {"r²SCAN": 3.14, "PBEsol": 3.04, "RPBE": 2.91, "optB86b-vdW": 3.03}, "N-rich": {"r²SCAN": 0.44, "PBEsol": 0.35, "RPBE": 0.94, "optB86b-vdW": 0.35}}, "agreement": "r²SCAN, PBEsol, RPBE and optB86b-vdW put its value against pure Ta from 2.91 to 3.14 eV, a spread of 7% of r²SCAN's value.", "in r²SCAN": {"guest's nearest atoms' distances, Å": {"N": [2.03, 2.03, 2.03]}, "guest's Bader charge, e": 0.92, "guest's Bader volume, Å³": 10.7, "guest's moment, μB": 0.0, "relaxation volume, Å³": -1.1, "those distances in the perfect crystal, Å": {"N": [2.04, 2.04, 2.04]}, "guest's distance from the site, Å": 0.01, "largest move of a host atom, Å": 0.07, "strain energy of the fixed cell, eV": 0.0, "atoms around the guest (x y z from it, Å)": "N -1.02 -1.76 0.01; N 2.03 0.00 0.01; N -1.01 1.76 0.01; Ta 0.00 0.00 -2.96; Ta 0.00 0.00 2.99; N 1.58 -2.73 0.01; N -3.15 0.00 0.01; N 1.58 2.73 0.01; Ta -2.59 -1.49 -1.44; Ta 2.59 -1.49 -1.44; Ta -2.59 1.50 -1.44; Ta 0.00 -2.99 -1.44; Ta 2.60 1.50 -1.44; Ta 0.00 3.00 -1.44; Ta -2.59 -1.49 1.46; Ta 2.59 -1.49 1.46; Ta -2.59 1.50 1.46; Ta 0.00 -2.99 1.46; Ta 2.60 1.50 1.46; Ta 0.00 3.00 1.46", "each Wyckoff site's energy over the lowest, with the quicker settings, eV": [["1a", 0.0], ["2d", 0.03]]}}, "on the N site": {"solution energy, eV": {"against pure N": {"r²SCAN": 8.17, "PBEsol": 8.03, "RPBE": 7.31, "optB86b-vdW": 7.99}, "Ta-rich": {"r²SCAN": 5.47, "PBEsol": 5.35, "RPBE": 5.35, "optB86b-vdW": 5.31}, "N-rich": {"r²SCAN": 8.17, "PBEsol": 8.03, "RPBE": 7.31, "optB86b-vdW": 7.99}}, "agreement": "r²SCAN, PBEsol, RPBE and optB86b-vdW put its value against pure N from 7.31 to 8.17 eV, a spread of 11% of r²SCAN's value.", "in r²SCAN": {"guest's nearest atoms' distances, Å": {"Ta": [2.27, 2.35, 2.35, 2.35, 2.35], "N": [2.85, 2.86, 2.91, 2.91, 2.94, 2.94]}, "guest's Bader charge, e": -1.0, "guest's Bader volume, Å³": 14.2, "guest's moment, μB": 0.0, "relaxation volume, Å³": 12.6, "those distances in the perfect crystal, Å": {"Ta": [2.04, 2.16, 2.16, 2.16, 2.16]}, "guest's distance from the site, Å": 0.09, "largest move of a host atom, Å": 0.32, "strain energy of the fixed cell, eV": 0.05, "atoms around the guest (x y z from it, Å)": "Ta 1.13 -1.97 0.00; Ta 1.09 1.44 -1.50; Ta 1.09 1.44 1.50; Ta -1.79 -0.23 -1.50; Ta -1.79 -0.23 1.50; N 2.63 1.11 0.00; N -2.28 -1.73 0.00; N 0.47 2.88 0.00; N -2.73 1.03 0.00; N -0.07 0.11 -2.93; N -0.07 0.11 2.93; Ta -1.58 2.74 0.00; Ta 0.96 -1.66 -2.87; Ta 0.96 -1.66 2.87"}}, "added, as an interstitial": {"solution energy, eV": {"r²SCAN": 7.89, "PBEsol": 7.68, "RPBE": 7.58, "optB86b-vdW": 7.6}, "agreement": "r²SCAN, PBEsol, RPBE and optB86b-vdW put it from 7.58 to 7.89 eV, a spread of 4% of r²SCAN's value.", "in r²SCAN": {"form": "The guest is on a site of N, 0.15 Å from its centre. An atom of N lies off the sites, 1.96 Å from the guest.", "guest's nearest atoms' distances, Å": {"N": [1.96], "Ta": [2.32, 2.35, 2.36, 2.39, 2.39]}, "guest's Bader charge, e": -0.6, "guest's Bader volume, Å³": 12.7, "guest's moment, μB": 0.0, "relaxation volume, Å³": 17.4, "atoms around the guest (x y z from it, Å)": "N -0.25 -1.51 1.22; Ta 1.20 -1.97 -0.17; Ta -1.85 -0.13 1.45; Ta 1.08 1.43 -1.54; Ta 1.11 1.52 1.47; Ta -1.79 -0.15 -1.58; N -2.31 -1.65 -0.12; N 2.64 1.15 -0.06; N -0.01 0.24 2.92; N 0.47 2.91 -0.06; N -2.74 1.10 -0.06; N -0.05 0.15 -3.00; Ta -1.59 2.80 -0.06; Ta 1.00 -1.58 2.84", "strain energy of the fixed cell, eV": 0.1}}}, "compared": {"Ta-rich": {"lowest of these sites": {"r²SCAN": "Ta site", "PBEsol": "Ta site", "RPBE": "Ta site", "optB86b-vdW": "Ta site"}, "each route's highest saddle over the guest on its lowest site, eV": {"as an interstitial": {"r²SCAN": 7.49, "PBEsol": 7.17, "RPBE": 7.25, "optB86b-vdW": 7.17}, "by Ta vacancies": {"r²SCAN": 6.85, "PBEsol": 7.28, "RPBE": 5.98, "optB86b-vdW": 6.92}}, "lowest of these routes": {"r²SCAN": "by Ta vacancies", "PBEsol": "as an interstitial", "RPBE": "by Ta vacancies", "optB86b-vdW": "by Ta vacancies"}}, "N-rich": {"lowest of these sites": {"r²SCAN": "Ta site", "PBEsol": "Ta site", "RPBE": "Ta site", "optB86b-vdW": "Ta site"}, "each route's highest saddle over the guest on its lowest site, eV": {"as an interstitial": {"r²SCAN": 10.19, "PBEsol": 9.85, "RPBE": 9.22, "optB86b-vdW": 9.85}, "by Ta vacancies": {"r²SCAN": 4.15, "PBEsol": 4.59, "RPBE": 4.02, "optB86b-vdW": 4.24}}, "lowest of these routes": {"r²SCAN": "by Ta vacancies", "PBEsol": "by Ta vacancies", "RPBE": "by Ta vacancies", "optB86b-vdW": "by Ta vacancies"}}}, "notes_on_the_results": {"doubts": ["The route as an interstitial has doubts, which its own record lists.", "The route by Ta vacancies has doubts, which its own record lists."]}, "run_times": ["r²SCAN relaxation of the perfect supercell, in our DFT code (270 atoms): 568 s on 16 vCPUs (AMD EPYC).", "r²SCAN single points at the full cutoff, on the fine mesh with a search for lower electronic states, and on the coarse mesh, in our DFT code (270 atoms): 63 s on one H200.", "single points in PBEsol, RPBE, optB86b-vdW, in our DFT code, 3 runs (270 atoms): 1,193 to 2,116 s each on 8 vCPUs (AMD EPYC, Intel Xeon).", "relaxations of a reference crystal or molecule in each functional, in our DFT code, 8 runs (1 to 6 atoms): 5 to 84 s each on 8 vCPUs (AMD EPYC, Intel Xeon).", "a search for single sites' forms with the learned potential PET-OMat-S 1.0, which only proposes structures, 2 runs (270 atoms): 286 to 537 s each on 4 vCPUs (AMD EPYC).", "r²SCAN relaxations of one site, in our DFT code, 2 runs (270 atoms): 645 to 2,608 s each on 8 vCPUs (AMD EPYC, Intel Xeon).", "r²SCAN single points at the full cutoff, on the fine mesh with a search for lower electronic states, and on the coarse mesh, in our DFT code, 6 runs (270 to 271 atoms): 78 to 102 s each on one H100.", "a search for forms and paths with the learned potential PET-OMat-S 1.0, which only proposes structures (271 atoms): 2,181 s on 8 vCPUs (Intel Xeon).", "a stretch of the search for the lowest path, which is many r²SCAN relaxations and elastic bands, in our DFT code, 5 runs (271 atoms): 2,759 to 5,759 s each on 16 vCPUs (AMD EPYC, Intel Xeon).", "a stretch of the search for the lowest path, which is many r²SCAN relaxations and elastic bands, in our DFT code (271 atoms): 1,574 s on one H100.", "single points in PBEsol, RPBE, optB86b-vdW, in our DFT code (271 atoms): 73 s on one H100."]}